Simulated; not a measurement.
{"what": "the O 1s and W 4f XPS lines at a defect", "defect": "interstitial O", "place": "3.6 Å inside the electrode from interface 1", "stack": "amorphous SiO₂ between W(110) electrodes with 1.8 more O per nm²", "series": ["XPS lines: Interstitial O, in a stack of amorphous SiO₂ between W(110) electrodes with 1.8 more O per nm², by its depth", "XPS lines: Interstitial O inside the electrode, for amorphous SiO₂ between electrodes, by the electrode"], "model": "The clean cell has 210 atoms and an area of 114 Å², with sides of 10.4 and 11.0 Å. It repeats the electrode and the oxide with no vacuum, so it's a shorted capacitor with two interfaces, whose outer planes of metal are 19.6 Å apart. The electrode is 5 atomic planes of bcc W(110). It has r²SCAN's lattice. The oxide has 2 O atoms beyond its formula for each interface. The learned potential PET-MAD melted the oxide and cooled it over 19 ps to its bulk's density, with springs that kept the electrode whole, the silica fully bonded and the layers from mixing. r²SCAN took the lowest of 2 such stacks, tried 28 local disturbances on it (none of the last round lowered it by over 0.06 eV), and relaxed its atoms and period. It is one model, and a real interface has many structures. A barrier comes from a straight line through the oxide's inner potentials, extended towards the metal, though in a glass they can bend. ", "method": "XPS binding energies by ΔSCF in VASP 6.6.1, with plane waves to 420 eV and PAW potentials, in the meta-GGA r²SCAN, the meta-GGA LAK and the GGA PBEsol, each self-consistent. A binding energy is the total energy with one core electron taken from one atom, less the ground state's, with the atoms held. The valence electrons relax about the hole. The hole is spherical and has no spin, and the other core electrons are frozen, so there are no multiplets, spin–orbit splittings, satellites or widths. The structures were relaxed beforehand in our DFT code's r²SCAN. The runs have the one k-point (¼, ¼, 0), 0.2 eV of Gaussian smearing and no spin. The electron goes to the Fermi level, so the cell stays neutral. The hole's periodic images are removed by this study's own model of a Gaussian charge between grounded plates, with the oxide's calculated optical permittivity. The metal's electrons screen the hole, partly on its own atom, whose gain is counted in the bands within about 1 eV of the Fermi level. Holes are made only in the metal and within about 5.5 Å of it, since in so small a cell a further one and its images can pull the oxide's conduction band down to the Fermi level. The defect has the lowest form that a search found near its site, from starts that were built by rule or proposed by learned potentials. It's named as it was built, and its bonds show what it became. Only a few of the added and near atoms have a hole. Most near ones were picked for a bond to an added atom or for the largest change of their potential in our DFT code, so they aren't typical. The Fermi level sets its charge. Its own images are removed by that model too, with the static permittivity and a charge that is fitted to the far atoms' levels. The PAW files are O, Si_GW and W_sv_GW. Where mixing didn't settle, a run went on by direct minimisation, and any error from FEXCP is that first try's.", "known_errors": "Against measurements, this study's HSE06 values (r²SCAN's at metals) were off on average by 0.32 eV (28.4%) in 55 shifts of atoms at interfaces or defects (with the right sign in 50 of the 51 of 0.3 eV or more), 0.33 eV (12.1%) in 16 shifts between layers (with the right sign in 16 of the 16 of 0.3 eV or more) and 0.42 eV (42% of a typical shift of 1 eV) in 38 lines counted from another element's or from a metal's Fermi level. Our marks are 25% with nine right signs in ten for each of the first two groups, and 0.5 eV for the third. By those, the first misses. Without GeO₂'s values, whose miss led us to change Ge's PAW file, the first group was 0.29 eV (26.6%) off, and the first misses. 49 more measured values have no calculated one. A measured peak's assignment to a bonding is itself often inferred, and some were measured on another shell, as Ga's and Ge's 3d. Of the shifts in the first two groups, O's 12 were 0.50 eV (32.1%) off; W's 3 were 0.08 eV (22%) off, too small. As a test of the frozen core, HSE06's shifts between gas molecules were set against all-electron ΔSCF in PySCF: O 1s was, on average over 15 shifts, 0.02 eV (1%) off; W 4f was, in one shift, 0.20 eV (5%) too large. The oxide's binding energies include this model's interface dipole, and are probably too high: against 18 measurements, such stacks' barriers for electrons in our DFT code's HSE06 were 0.8 eV off on average (25%) with oxidised interfaces and 1.3 eV (42%) with stoichiometric ones, mostly too low. In r²SCAN, in two stacks on Ru, a 4 × 4 mesh of k-points lowered the metal's line by 0.12 to 0.13 eV, which can be most of a metal atom's shift, and six of the oxide's by up to 0.06 eV (6% of a shift of 1 eV). In four stacks, twice the area moved eight of the oxide's lines by −0.07 to +0.12 eV. It raised most those whose hole draws part of an electron into the oxide, as happens where the barrier is low. ", "conventions": "A shift is positive where the binding energy is higher, and counts from a layer's mean line in the clean stack: O 1s from that of the amorphous SiO₂ and W 4f from that of the electrode. A mean line is that of the layer's regular inner atoms, with their mean initial state and the mean screening of up to three of them. In the oxide they are those 3 to 5.5 Å from the metal, which screens them more than it would a thick film, and so unevenly that this zero is uncertain by a few tenths of an eV. A shift's initial-state part is that of the core's Kohn–Sham level in the ground state, and its final-state part is the rest, which comes from how the hole is screened. Each binding energy is calculated as a difference from the same line in a gas, and put on an absolute scale by the measured O 1s at 539.9 eV in H₂O (as given in Huang, J. Chem. Theory Comput., 20, 7990, 2024) and W 4f₇/₂ at 37.92 eV in W(CO)₆ (as given in Chen, Lawrence Berkeley Laboratory preprint LBL-11443, 1980). A shift uses no measured value. Bader charges are our DFT code's, in r²SCAN, without the hole. Atoms keep their numbers in the clean stack. A depth counts from the plane that divides two layers, which an interface's own atoms can lie on either side of. Added atoms follow the last. A change is an atom's binding energy with the defect, less its own in the clean stack. Places in Å count from the defect's centre, with z across the layers.", "mean_lines_of_the_clean_stack": [{"line": "W 4f", "layer": "electrode", "inner_atoms": 16, "of_which_a_hole_counts_in_the_mean": 1, "shift_eV": "the zero", "W 4f₇/₂ binding energy from the Fermi level, eV": {"r²SCAN": 31.11, "LAK": 31.18, "PBEsol": 31.15}, "standard_deviation_of_their_initial_state_shifts_in_PBEsol_eV": 0.02}, {"line": "O 1s", "layer": "amorphous SiO₂", "inner_atoms": 26, "of_which_a_hole_counts_in_the_mean": 3, "shift_eV": "the zero", "O 1s binding energy from the Fermi level, eV": {"r²SCAN": 532.63, "LAK": 532.67, "PBEsol": 532.64}, "standard_deviation_of_their_initial_state_shifts_in_PBEsol_eV": 0.15, "part of the line that is screening by the other layers, in the continuum model, eV": -0.63}], "the_same_atoms_in_the_clean_stack": [{"atom": "W45", "place": "4.4 Å into the electrode from the electrode's outer plane at interface 1", "bonds_angstrom": {"W34": 2.726, "W46": 2.734, "W44": 2.738, "W41": 2.748, "W63": 2.76, "W28": 2.766, "W31": 2.769, "W60": 2.779, "W18": 3.146, "W40": 3.164, "W61": 3.165, "W35": 3.168, "W29": 3.171, "W50": 3.178}, "bader_charge": 0.01, "W 4f shift, eV": {"r²SCAN": -0.02, "LAK": -0.02, "PBEsol": -0.02}, "parts_of_PBEsol's_shift_eV": {"initial_state": 0.01, "final_state": -0.03}, "W 4f₇/₂ binding energy from the Fermi level, eV": {"r²SCAN": 31.09, "LAK": 31.16, "PBEsol": 31.14}}, {"atom": "W40", "place": "4.4 Å into the electrode from the electrode's outer plane at interface 2", "bonds_angstrom": {"W28": 2.718, "W44": 2.733, "W36": 2.738, "W23": 2.744, "W47": 2.747, "W55": 2.749, "W41": 2.758, "W60": 2.802, "W45": 3.164, "W56": 3.166, "W43": 3.175, "W24": 3.177, "W59": 3.186, "W27": 3.186}, "bader_charge": 0.0, "W 4f shift, eV": {"r²SCAN": -0.01, "LAK": -0.01, "PBEsol": -0.01}, "parts_of_PBEsol's_shift_eV": {"initial_state": -0.02, "final_state": 0.01}, "W 4f₇/₂ binding energy from the Fermi level, eV": {"r²SCAN": 31.1, "LAK": 31.17, "PBEsol": 31.14}}], "with_the_defect": [{"place": "3.6 Å into the electrode from the electrode's outer plane at interface 1", "new_bonds_angstrom": {"W40–O211": 2.02, "W44–O211": 1.96, "W45–O211": 2.05, "W50–O211": 2.68, "W59–O211": 2.6, "W60–O211": 1.96}, "broken_bonds_angstrom": {"W44–W60": 3.77}, "atoms_with_a_hole": [{"atom": "O211", "which": "added", "place": "3.6 Å into the electrode from the electrode's outer plane at interface 1", "bonds_angstrom": {"W44": 1.956, "W60": 1.958, "W40": 2.017, "W45": 2.051, "W59": 2.598, "W50": 2.676}, "bader_charge": -1.31, "O 1s shift, eV": {"r²SCAN": -0.57, "LAK": -0.82, "PBEsol": -0.29}, "parts_of_PBEsol's_shift_eV": {"initial_state": 1.91, "final_state": -2.2}, "O 1s binding energy from the Fermi level, eV": {"r²SCAN": 532.06, "LAK": 531.85, "PBEsol": 532.36}}, {"atom": "W45", "which": "bonded to the added O", "place": "4.4 Å into the electrode from the electrode's outer plane at interface 2", "bonds_angstrom": {"O211": 2.051, "W46": 2.699, "W34": 2.733, "W31": 2.748, "W41": 2.776, "W63": 2.788, "W28": 2.807, "W35": 3.129, "W29": 3.136, "W18": 3.178, "W61": 3.208}, "bader_charge": 0.27, "W 4f shift, eV": {"r²SCAN": 0.23, "LAK": 0.25, "PBEsol": 0.21}, "parts_of_PBEsol's_shift_eV": {"initial_state": 0.3, "final_state": -0.09}, "W 4f₇/₂ binding energy from the Fermi level, eV": {"r²SCAN": 31.34, "LAK": 31.43, "PBEsol": 31.36}, "change_eV": {"r²SCAN": 0.25, "LAK": 0.27, "PBEsol": 0.23}, "parts_of_PBEsol's_change_eV": {"initial_state": 0.29, "final_state": -0.06}}, {"atom": "W40", "which": "bonded to the added O", "place": "4.4 Å into the electrode from the electrode's outer plane at interface 2", "bonds_angstrom": {"O211": 2.017, "W36": 2.668, "W23": 2.692, "W47": 2.747, "W28": 2.752, "W55": 2.778, "W41": 2.801, "W43": 3.118, "W24": 3.122, "W56": 3.187, "W27": 3.215}, "bader_charge": 0.29, "W 4f shift, eV": {"r²SCAN": 0.2, "LAK": 0.22, "PBEsol": 0.16}, "parts_of_PBEsol's_shift_eV": {"initial_state": 0.22, "final_state": -0.06}, "W 4f₇/₂ binding energy from the Fermi level, eV": {"r²SCAN": 31.3, "LAK": 31.39, "PBEsol": 31.31}, "change_eV": {"r²SCAN": 0.21, "LAK": 0.23, "PBEsol": 0.17}, "parts_of_PBEsol's_change_eV": {"initial_state": 0.24, "final_state": -0.07}}], "near_atoms_angstrom": {"O211": [0.0, 0.0, 0.0], "W44": [1.03, -1.31, -1.02], "W60": [-0.67, 0.61, 1.73], "W40": [0.69, 1.65, -0.94], "W45": [-1.79, -0.47, -0.88], "W59": [2.15, -0.11, 1.45], "W50": [-0.31, -2.23, 1.45], "W41": [-2.04, 2.3, -0.87], "W28": [-0.54, 0.59, -3.16], "W55": [1.86, 2.6, 1.39], "W47": [3.32, 0.88, -0.86], "W63": [-2.95, -1.51, 1.43], "W34": [-1.51, -3.19, -0.86], "W56": [-0.79, 3.3, 1.35], "W61": [-3.22, 1.24, 1.42], "W18": [-0.29, -2.18, -3.1], "W27": [2.12, -0.14, -3.19]}, "PBEsol's initial-state changes of the near atoms' lines, with no hole, eV": {"W44 4f": 0.04, "W60 4f": -0.04, "W40 4f": 0.24, "W45 4f": 0.29, "W59 4f": 0.13, "W50 4f": 0.07, "W41 4f": -0.02, "W28 4f": -0.01, "W55 4f": -0.01, "W47 4f": 0.02, "W63 4f": 0.0, "W34 4f": 0.03, "W56 4f": -0.01, "W61 4f": -0.02, "W18 4f": 0.02, "W27 4f": 0.02}}], "agreement_of_the_functionals_on_the_changes": {"margin": 0.1, "all methods": {"on_each_atom's_sign": {"agree": 2, "disagree": 0}, "on_each_pair's_order": {"agree": 0, "disagree": 0, "too_close_to_tell": 1}}, "LAK against r²SCAN": {"on_each_atom's_sign": {"agree": 2, "disagree": 0}, "on_each_pair's_order": {"agree": 0, "disagree": 0, "too_close_to_tell": 1}, "mean_difference": 0.02, "mean_absolute_difference_as_percent_of_the_mean_size": 8.7, "mean_absolute_difference_in_changes_between_atoms_as_percent_of_their_mean_size": null}, "PBEsol against r²SCAN": {"on_each_atom's_sign": {"agree": 2, "disagree": 0}, "on_each_pair's_order": {"agree": 0, "disagree": 0, "too_close_to_tell": 1}, "mean_difference": -0.03, "mean_absolute_difference_as_percent_of_the_mean_size": 13.0, "mean_absolute_difference_in_changes_between_atoms_as_percent_of_their_mean_size": null}}, "median minutes for one hole on 32 CPUs, with each functional starting from the last one's orbitals": {"PBEsol": 12.0, "r²SCAN": 10.7, "LAK": 7.5}, "run_times": ["single points of the ground state in VASP, in PBEsol, then r²SCAN, then LAK, 2 runs (210 to 211 atoms): 1,596 to 2,101 s each on 32 vCPUs (AMD EPYC, Intel Xeon).", "single points with a core hole in VASP, in PBEsol, then r²SCAN, then LAK, 9 runs (210 to 211 atoms): 1,171 to 3,723 s each on 32 vCPUs (AMD EPYC, Intel Xeon)."]}